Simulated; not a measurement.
{"formula": "SrCuOSe", "space_group": "P6_3mc", "property": "band gap", "method": {"name": "HSE06, without phonons or spin–orbit coupling", "program": "dft", "known_error": "In our tests HSE06 and r²SCAN disagreed on which magnets are half-metals, as on Co₂MnSi and Co₂FeSi, and we have no test of one spin's gap against measurement."}, "notes": ["HSE06 exaggerates a metal's splitting of the spins, and can make a half-metal of one that really has no such gap, or no moments.", "The calculation keeps the crystal's symmetry, so it could miss a gap that needs orbitals or charges to order, or atoms to pair.", "The remaining notes are on the crystal's structure and ground state.", "r²SCAN binds monovalent Cu in oxides too weakly against divalent Cu and the metal, by about 0.1 eV for each Cu atom in our test against measurement. So it makes Cu₂O unstable against CuO and Cu, though the real one is stable."], "caution": "Some of these results are doubtful; see the notes after them.", "structure": {"cell": {"a": 3.981, "c": 11.528}, "sites": [["Sr", "2b", "1/3", "2/3", 0], ["Cu", "2a", 0, 0, 0.2225], ["O", "2a", 0, 0, 0.058], ["Se", "2b", "1/3", "2/3", 0.2899]], "relaxed_in": "r²SCAN", "starting_structure": "a calculated one from the Alexandria database"}, "values": {"band_gap_eV": 0.0, "gap_of_one_spin_eV": 3.13, "sizes_of_the_largest_moments_within_atomic_spheres_μB": {"Cu": 0.57, "O": 0.18, "Se": 0.11}}, "ground_state": {"method": "r²SCAN", "program": "dft", "energy_above_hull_meV_per_atom": 104, "band_gap_eV": 0.0, "magnetic_order": "ferromagnetic", "kind_of_order_is_decided_in_this_method": false}, "notes_on_the_results": {"notes": ["It is a half-metal in HSE06: the majority spin has a gap of 3.13 eV, with the Fermi level about 0.1 eV above the gap's lower edge.", "In r²SCAN it isn't a half-metal.", "HSE06's run for the gap ends with other moments than the ground state's: the net moment per formula unit goes from 0.54 to 1.00 μB.", "The remaining notes are on the crystal's structure and ground state.", "The magnetic order is undecided, since the lowest states are too close to rank with confidence. DFT often gives a metal weak moments that the real one lacks, so this one's may not be real."]}, "run_times": {"this_property": ["HSE06 single point with band energies (8 atoms, 147 k-points, bands at 6 k-points, spin-polarised): 81 s on 16 vCPUs (AMD EPYC).", "PBEsol+U single point (8 atoms, 32 k-points, spin-polarised): 8 s on 4 vCPUs (AMD EPYC).", "HSE06 single point (8 atoms, 147 k-points, spin-polarised): 74 s on 16 vCPUs (AMD EPYC).", "Together these used 42 vCPU-minutes."]}}